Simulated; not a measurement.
{"material": "amorphous Si₄₅Al₃₀B₂₅ oxynitride with 19% N", "family": "silicate glasses and oxynitrides", "design": {"base": "Si", "second": "B", "second_percent": 25, "third": "Al", "third_percent": 30, "fourth": null, "fourth_percent": 0, "nitrogen": 19}, "nominal_atomic_percent": {"Al": 11.65, "B": 9.71, "N": 11.62, "O": 49.55, "Si": 17.47}, "method": "One cell of this glass, which learned potentials quenched from the melt and DFT then relaxed. One cell's values scatter about the glass's. Springs kept the hot anions from pairing. So fast a quench leaves more disorder than a real glass has, and the composition may really crystallise or unmix. VASP then calculated the cells in r²SCAN+rVV10 at one k-point, without spin. A cell counts as relaxed if no force is over 0.15 eV/Å. A learned potential proposes how the ions follow a strain or a field, and directions in which it slides are pinned. That can leave one cell's modulus a fifth too high. The moduli are Voigt's averages, an upper bound. Neighbours are counted within 1.32 times the cation's usual distance to its three nearest anions, and their means are over the cations. The mean bond length averages each kind of bond's median. The formation energy is from the elements' crystals and molecules, whose runs had their own cutoff and k-meshes, with no correction. The electrons' responses are plain r²SCAN's. The spectrum is of independent electrons on a finer mesh, with the empty bands raised by HSE06's shift. Tauc's line is fitted where α is 30,000 to 200,000 per cm, and no gap is given where it ends well below the cells' lowest transitions. The index is at 633 nm, from ε∞ in a finite field, with that spectrum's dispersion.", "check_against_measurements": {"summary": "Against measurements on dense films and bulk glasses of oxides and oxynitrides, this method's mean error, and its root-mean-square error in a change, were: density 1% low and 5% (45 cases); Young's modulus 18% low and 21% (29 cases); index 1% high and 3% (34 cases); dielectric constant κ 3% low and 37% (76 cases); Tauc gap 13% low and 23% (31 cases, and 1 with no value). Over amorphous materials of all sorts, they were 1% high and 2% for 50 bond lengths, and 1% high and 13% for 53 coordination numbers. No formation energy or thermal conductivity was compared.", "properties": {"density": {"bar": "met", "least_change_taken_as_resolved": "12%"}, "Young's modulus": {"bar": "missed, with an error in a change of 21% (23% among films), against a bar of 11% and 64% for predicting no change", "least_change_taken_as_resolved": "26%"}, "refractive index": {"bar": "missed, with an error in a change of 4.1% among films, against a bar of 3.5% and 19% for predicting no change", "least_change_taken_as_resolved": "7%"}, "dielectric constant κ": {"bar": "missed, with an error in a change of 37% (45% among films), against a bar of 15% and 90% for predicting no change", "least_change_taken_as_resolved": "57%"}, "Tauc gap": {"bar": "missed, with an error in a change of 23%, against a bar of 9% and 39% for predicting no change", "least_change_taken_as_resolved": "26%"}, "mean bond length": {"bar": "missed, with an error in a change of 2.7% among films, against a bar of 2% and 22% for predicting no change", "least_change_taken_as_resolved": "4%"}, "mean coordination number": {"bar": "missed, with an error in a change of 13% (15% among films), against a bar of 10% and 69% for predicting no change", "least_change_taken_as_resolved": "17%"}}}, "atoms_in_the_cell": {"Al": 12, "B": 10, "N": 12, "O": 51, "Si": 18}, "density_g_per_cm3": 2.441, "youngs_modulus_gpa": 83.148, "mean_coordination": 3.875, "mean_bond_length_angstrom": 1.661, "formation_energy_ev_per_atom": -2.502, "static_dielectric_constant": 5.243, "refractive_index": 1.598, "tauc_gap_ev": 5.82, "bulk_modulus_gpa": 62.761, "shear_modulus_gpa": 32.5, "electronic_dielectric_constant": 2.516, "hse06_gap_between_levels_at_gamma_ev": 5.411, "failures": [], "structure_from_the_learned_potential": {"cubic_cell_side_angstrom": 10.96, "positions_angstrom": {"Al": [[2.457, 9.392, 4.041], [3.504, 3.083, 3.506], [10.754, 10.418, 8.124], [5.815, 3.112, 5.01], [4.949, 8.341, 9.581], [5.668, 7.504, 4.434], [0.993, 7.481, 9.011], [5.072, 9.441, 1.97], [6.285, 0.064, 0.268], [3.344, 3.968, 8.729], [8.809, 10.49, 6.221], [10.496, 7.701, 0.679]], "B": [[1.786, 10.46, 9.513], [4.142, 0.626, 4.842], [9.438, 3.783, 6.262], [7.736, 7.809, 5.249], [4.625, 1.669, 1.361], [3.892, 10.545, 0.19], [0.063, 6.499, 4.365], [4.112, 5.604, 5.025], [8.235, 10.458, 9.037], [4.535, 10.766, 7.155]], "N": [[0.448, 6.978, 5.667], [6.521, 8.53, 5.854], [4.981, 9.662, 10.835], [7.685, 10.661, 4.655], [6.021, 7.528, 8.349], [5.031, 10.943, 5.836], [4.259, 0.296, 1.406], [7.445, 7.422, 3.927], [3.11, 5.934, 1.399], [7.769, 10.003, 7.694], [0.745, 6.735, 10.685], [10.045, 3.302, 3.102]], "O": [[2.209, 3.004, 7.881], [6.202, 2.93, 6.674], [0.74, 5.474, 3.765], [1.4, 1.179, 6.229], [1.131, 9.341, 9.073], [5.804, 1.892, 0.421], [9.553, 10.379, 9.334], [10.022, 7.09, 3.668], [0.232, 9.214, 1.035], [4.301, 2.728, 9.48], [3.166, 8.632, 2.543], [10.253, 1.051, 4.535], [3.129, 0.041, 4.247], [7.374, 10.94, 9.952], [7.21, 3.194, 3.984], [0.811, 9.595, 3.624], [9.32, 9.752, 2.736], [10.673, 3.201, 6.078], [5.337, 4.629, 10.928], [4.507, 1.919, 4.495], [2.767, 8.374, 5.44], [4.407, 5.175, 8.1], [6.916, 3.187, 9.275], [2.698, 4.816, 10.248], [4.084, 7.013, 10.178], [5.057, 9.765, 7.96], [5.277, 7.636, 1.761], [8.509, 1.232, 2.541], [5.258, 6.215, 5.846], [1.804, 3.159, 3.442], [8.747, 3.414, 7.371], [9.909, 0.784, 7.0], [3.53, 0.577, 7.655], [8.964, 7.308, 1.343], [5.348, 9.283, 3.789], [4.466, 4.282, 4.525], [4.202, 2.774, 1.953], [6.991, 5.251, 7.593], [1.229, 0.592, 8.739], [8.759, 7.545, 6.078], [2.175, 7.144, 7.777], [10.352, 9.44, 6.604], [4.269, 6.578, 3.82], [2.88, 5.714, 5.642], [6.799, 10.354, 1.897], [8.947, 4.584, 5.267], [2.708, 10.665, 10.444], [0.79, 4.48, 1.33], [8.299, 5.238, 2.727], [0.072, 0.721, 2.106], [10.419, 7.387, 8.184]], "Si": [[5.625, 3.144, 10.245], [8.631, 6.822, 2.851], [3.839, 7.155, 2.318], [0.611, 4.101, 2.924], [10.023, 1.621, 2.995], [1.65, 5.544, 0.477], [6.179, 10.003, 5.013], [2.119, 7.065, 6.158], [4.066, 5.632, 10.942], [10.253, 7.768, 6.644], [8.039, 10.695, 2.962], [8.566, 4.033, 3.748], [6.502, 8.914, 7.523], [10.902, 10.044, 2.374], [2.183, 1.449, 7.622], [7.175, 3.658, 7.726], [10.836, 1.613, 5.924], [5.606, 6.075, 7.526]]}}, "structure_relaxed_by_dft": {"cubic_cell_side_angstrom": 10.934, "positions_angstrom": {"Al": [[2.466, 9.36, 4.006], [3.512, 3.09, 3.539], [10.691, 10.402, 8.137], [5.827, 3.075, 5.025], [4.898, 8.357, 9.528], [5.642, 7.476, 4.424], [0.993, 7.456, 8.995], [5.09, 9.365, 1.933], [6.215, 0.111, 0.298], [3.346, 3.945, 8.716], [8.774, 10.493, 6.206], [10.424, 7.666, 0.639]], "B": [[1.754, 10.425, 9.53], [4.121, 0.609, 4.842], [9.465, 3.795, 6.239], [7.714, 7.774, 5.233], [4.642, 1.757, 1.361], [3.886, 10.54, 0.201], [0.059, 6.5, 4.329], [4.101, 5.583, 5.04], [8.163, 10.467, 9.029], [4.507, 10.715, 7.166]], "N": [[0.439, 6.976, 5.635], [6.504, 8.504, 5.842], [4.952, 9.614, 10.843], [7.657, 10.646, 4.647], [6.017, 7.499, 8.353], [4.985, 10.876, 5.842], [4.309, 0.379, 1.353], [7.412, 7.387, 3.915], [3.091, 5.92, 1.37], [7.727, 9.999, 7.676], [0.709, 6.685, 10.654], [10.04, 3.287, 3.093]], "O": [[2.213, 2.981, 7.872], [6.245, 2.87, 6.681], [0.75, 5.49, 3.711], [1.399, 1.133, 6.221], [1.086, 9.311, 9.093], [5.852, 1.983, 0.46], [9.484, 10.378, 9.346], [9.983, 7.075, 3.627], [0.196, 9.175, 0.997], [4.332, 2.731, 9.477], [3.19, 8.61, 2.513], [10.231, 1.035, 4.524], [3.113, 0.037, 4.224], [7.271, 0.011, 9.919], [7.22, 3.163, 4.0], [0.818, 9.523, 3.584], [9.298, 9.725, 2.738], [10.694, 3.193, 6.045], [5.341, 4.686, 10.884], [4.517, 1.898, 4.5], [2.783, 8.339, 5.396], [4.416, 5.144, 8.087], [6.951, 3.23, 9.268], [2.685, 4.802, 10.202], [3.994, 7.038, 10.102], [5.02, 9.699, 7.975], [5.286, 7.563, 1.741], [8.5, 1.226, 2.518], [5.223, 6.231, 5.849], [1.813, 3.146, 3.475], [8.786, 3.446, 7.364], [9.872, 0.802, 6.997], [3.512, 0.559, 7.67], [8.89, 7.299, 1.312], [5.337, 9.252, 3.763], [4.478, 4.255, 4.577], [4.214, 2.841, 1.982], [6.99, 5.239, 7.515], [1.202, 0.579, 8.729], [8.732, 7.512, 6.068], [2.17, 7.157, 7.749], [10.312, 9.434, 6.603], [4.257, 6.532, 3.804], [2.854, 5.686, 5.629], [6.787, 10.319, 1.895], [8.97, 4.594, 5.238], [2.687, 10.642, 10.44], [0.812, 4.417, 1.318], [8.274, 5.208, 2.704], [0.092, 0.703, 2.092], [10.391, 7.365, 8.165]], "Si": [[5.657, 3.19, 10.233], [8.586, 6.796, 2.825], [3.835, 7.11, 2.3], [0.629, 4.085, 2.922], [10.014, 1.608, 2.978], [1.633, 5.505, 0.459], [6.155, 9.971, 5.002], [2.107, 7.051, 6.132], [4.046, 5.662, 10.882], [10.223, 7.758, 6.626], [8.017, 10.672, 2.955], [8.566, 4.014, 3.734], [6.489, 8.877, 7.515], [10.875, 10.0, 2.35], [2.166, 1.426, 7.62], [7.209, 3.655, 7.709], [10.818, 1.599, 5.911], [5.602, 6.063, 7.518]]}}, "run_times": ["melt and quench on the learned potential PET-MAD-S 1.6 (with VASP's single points, to correct its pressure), 6 runs (103 atoms): 2,671 to 11,131 s each on 4 vCPUs (AMD EPYC, Intel Xeon).", "r²SCAN+rVV10 relaxation in VASP, 6 runs (103 atoms): 228 to 534 s each on 16 vCPUs (AMD EPYC, Intel Xeon).", "r²SCAN response to a field in VASP, 4 runs (103 atoms): 458 to 1,554 s each on 16 vCPUs (AMD EPYC, Intel Xeon).", "r²SCAN+rVV10 force constants in VASP, 4 runs (103 atoms): 311 to 730 s each on 16 vCPUs (AMD EPYC, Intel Xeon).", "r²SCAN+rVV10 elastic constants in VASP, 6 runs (103 atoms): 590 to 825 s each on 16 vCPUs (AMD EPYC, Intel Xeon).", "HSE06 levels in VASP, 4 runs (103 atoms): 96 to 198 s each on 16 vCPUs (AMD EPYC, Intel Xeon).", "r²SCAN optical spectrum in VASP, 4 runs (103 atoms): 371 to 855 s each on 16 vCPUs (AMD EPYC, Intel Xeon).", "r²SCAN response to a field in VASP (again, by damped steps, as the Born charges had missed their sum rule) (103 atoms): 1,775 s on 16 vCPUs (AMD EPYC)."]}